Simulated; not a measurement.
{"material": "amorphous Hf₀.₉Ga₀.₁O₁.₄₂N₀.₃₅ on GaP", "family": "amorphous insulators on silicon, germanium and other cubic channels", "design": {"channel": "GaP", "host": "Hf", "guest": "Ga", "share": 0.1, "nitrogen": 0.2}, "what": "one periodic stack of amorphous Hf₀.₉Ga₀.₁O₁.₄₂N₀.₃₅ and GaP(001), with two interfaces", "formula": "Ga52Hf39N18O69P40", "method": "A stack is periodic, with two abrupt interfaces on GaP(001), and has no native oxide, interlayer, hydrogen or fixed charge. Both of the channel's faces end in Ga. The insulator has just enough extra anions to take the electrons of the faces' cut bonds. The insulator was melted and quenched between the faces by the learned potential PET-MAD, with every mass set to 25 u, under restraints that keep the channel whole, its back bonds free of anions, the anions apart and the film unpolarised. Then r²SCAN relaxed it for up to about eight steps at one k-point, with the channel's inner planes held, and lined up the two sides by the potentials at their atoms. The insulator's edges are medians over 6 cells of the glass alone, which PET-MAD quenched and r²SCAN relaxed. They are from PBE0 with 1/ε∞ of exact exchange, in one snapshot of PET-MAD's zero-point and 300 K vibrations. The channel's edges are HSE06's at r²SCAN's lattice, with the valence edge raised as spin–orbit coupling raises r²SCAN's. The code is our DFT code, but for the channel's lattice and spin–orbit shift and the glass's ε∞, which are VASP's.", "check_against_measurements": {"summary": "This method failed its check, against internal photoemission from one group on 12 channels and photoemission from seven groups on silicon. Between channels, a change in the insulator's conduction edge over the channel's valence edge was 0.68 eV off (root mean square), where 0.5 was allowed and predicting no change gives 0.70. A change of insulator was 0.69 eV off for electrons, against 0.64, and 0.87 for holes, against 0.92. Without silica, both were about twice as far off as predicting no change. Against internal photoemission, the conduction edges of insulators other than silica lay 0.5 eV too low on silicon, on average, and 0.5 eV too high on germanium. Barriers for holes were 0.7 eV too high on average, and Al₂O₃'s and HfO₂'s on silicon 0.9 to 2.3 eV too high. Nine of the alloy channels weren't compared, SiGe among them. The channel's gap, which the barrier for electrons subtracts, is unchecked, as are the density, the permittivity and the bonds.", "properties": {}}, "caveats": ["The potential feels no long-range field, and it sets where the ions near the interface end up, and so the interface's dipole. Melting eight pairs again in r²SCAN moved their mean barriers by up to 0.7 eV, and the standard errors leave that out.", "A stack has a gap if r²SCAN gives it over 0.3 eV at its one k-point. The others are averaged in, and the mean is unsound if they are the majority.", "By our own rule, a cell is partly crystallised if its cations' strongest Bragg peak is over half a perfect crystal's. Glassy ones have 0.15 to 0.4 of it, and some lie between.", "The hybrid's gaps of these glasses can miss those of real films by about 2 eV either way. Silica's is 9.9 eV against a measured 8.9 (Afanas'ev and Stesmans, 2000)."], "this_stack": {"electron_barrier_ev": 0.904, "hole_barrier_ev": 1.599, "r2scan_gap_at_one_k_point_ev": 1.983}, "mean_of_all_stacks": {"electron_barrier_ev": 0.871, "hole_barrier_ev": 1.639, "percent_with_a_gap": 100.0}, "partly_crystallised": false, "strongest_bragg_peak_of_the_cations": 0.38, "mean_atom_of_the_channel_faces": {"bonds_to_insulator_anions": 1.875, "bonds_to_insulator_cations": 0.062, "bonds_along_the_face": 0.0, "share_with_under_four_bonds": 0.125}, "largest_force_left_ev_angstrom": 0.08, "quench_ps": 13.8, "structure_from_learned_potential": {"lattice_angstrom": [[10.9, 0.0, 0.0], [0.0, 10.9, 0.0], [0.0, 0.0, 30.173]], "sites_fractional": [["Ga", 0.999, 0.9877, 0.4493], ["Ga", 0.2622, 0.2794, 0.462], ["Ga", 0.981, 0.4816, 0.4543], ["Ga", 0.1973, 0.7013, 0.4559], ["Ga", 0.5168, 0.0403, 0.4513], ["Ga", 0.7712, 0.264, 0.449], ["Ga", 0.4747, 0.4877, 0.4595], ["Ga", 0.7853, 0.7969, 0.4432], ["P", 0.1266, 0.377, 0.4094], ["P", 0.3672, 0.1386, 0.4091], ["P", 0.1256, 0.8616, 0.4068], ["P", 0.3608, 0.6172, 0.4115], ["P", 0.6235, 0.3859, 0.4101], ["P", 0.8813, 0.1245, 0.4053], ["P", 0.6205, 0.8861, 0.408], ["P", 0.8712, 0.6249, 0.4086], ["Ga", 0.0046, 0.2508, 0.362], ["Ga", 0.2514, 0.9996, 0.3633], ["Ga", 0.9988, 0.7461, 0.3606], ["Ga", 0.2479, 0.4976, 0.3615], ["Ga", 0.501, 0.2562, 0.3634], ["Ga", 0.7518, 0.0032, 0.3607], ["Ga", 0.4949, 0.7486, 0.3646], ["Ga", 0.7458, 0.503, 0.3622], ["P", 0.125, 0.125, 0.3161], ["P", 0.375, 0.375, 0.3161], ["P", 0.125, 0.625, 0.3161], ["P", 0.375, 0.875, 0.3161], ["P", 0.625, 0.125, 0.3161], ["P", 0.875, 0.375, 0.3161], ["P", 0.625, 0.625, 0.3161], ["P", 0.875, 0.875, 0.3161], ["Ga", 0.0, 0.0, 0.2709], ["Ga", 0.25, 0.25, 0.2709], ["Ga", 0.0, 0.5, 0.2709], ["Ga", 0.25, 0.75, 0.2709], ["Ga", 0.5, 0.0, 0.2709], ["Ga", 0.75, 0.25, 0.2709], ["Ga", 0.5, 0.5, 0.2709], ["Ga", 0.75, 0.75, 0.2709], ["P", 0.125, 0.375, 0.2258], ["P", 0.375, 0.125, 0.2258], ["P", 0.125, 0.875, 0.2258], ["P", 0.375, 0.625, 0.2258], ["P", 0.625, 0.375, 0.2258], ["P", 0.875, 0.125, 0.2258], ["P", 0.625, 0.875, 0.2258], ["P", 0.875, 0.625, 0.2258], ["Ga", 0.0, 0.25, 0.1806], ["Ga", 0.25, 0.0, 0.1806], ["Ga", 0.0, 0.75, 0.1806], ["Ga", 0.25, 0.5, 0.1806], ["Ga", 0.5, 0.25, 0.1806], ["Ga", 0.75, 0.0, 0.1806], ["Ga", 0.5, 0.75, 0.1806], ["Ga", 0.75, 0.5, 0.1806], ["P", 0.125, 0.125, 0.1355], ["P", 0.375, 0.375, 0.1355], ["P", 0.125, 0.625, 0.1355], ["P", 0.375, 0.875, 0.1355], ["P", 0.625, 0.125, 0.1355], ["P", 0.875, 0.375, 0.1355], ["P", 0.625, 0.625, 0.1355], ["P", 0.875, 0.875, 0.1355], ["Ga", 0.9958, 0.9983, 0.0883], ["Ga", 0.2503, 0.2533, 0.0926], ["Ga", 0.0059, 0.4935, 0.0911], ["Ga", 0.2523, 0.7497, 0.0924], ["Ga", 0.5019, 0.9983, 0.0883], ["Ga", 0.7521, 0.2505, 0.0878], ["Ga", 0.5061, 0.5026, 0.0871], ["Ga", 0.7482, 0.7498, 0.0857], ["P", 0.1276, 0.3638, 0.0436], ["P", 0.376, 0.137, 0.0484], ["P", 0.1297, 0.8688, 0.0473], ["P", 0.3767, 0.6353, 0.0431], ["P", 0.6418, 0.3847, 0.037], ["P", 0.8736, 0.1249, 0.0408], ["P", 0.6181, 0.8764, 0.036], ["P", 0.8947, 0.6211, 0.0437], ["Ga", 0.025, 0.216, 0.9922], ["Ga", 0.2332, 0.0193, 0.0076], ["Ga", 0.0371, 0.7266, 0.9963], ["Ga", 0.2222, 0.5268, 0.0081], ["Ga", 0.5054, 0.2531, 0.0], ["Ga", 0.7189, 0.0362, 0.9932], ["Ga", 0.4492, 0.7942, 0.9902], ["Ga", 0.8337, 0.4638, 0.9954], ["O", 0.6335, 0.8879, 0.7692], ["Hf", 0.6363, 0.8003, 0.6128], ["Hf", 0.8984, 0.1635, 0.6267], ["O", 0.0076, 0.4713, 0.5661], ["Hf", 0.9692, 0.4542, 0.6368], ["Hf", 0.8314, 0.8622, 0.9167], ["O", 0.0665, 0.25, 0.6036], ["N", 0.0885, 0.7872, 0.6947], ["O", 0.9778, 0.2769, 0.6774], ["Ga", 0.68, 0.1454, 0.9084], ["Hf", 0.4163, 0.0901, 0.9292], ["O", 0.4503, 0.7605, 0.5894], ["O", 0.3568, 0.8786, 0.7625], ["O", 0.1164, 0.0444, 0.4887], ["O", 0.5211, 0.1981, 0.8853], ["O", 0.5767, 0.4689, 0.6732], ["O", 0.5348, 0.0065, 0.703], ["O", 0.8371, 0.3308, 0.6032], ["O", 0.9887, 0.861, 0.8821], ["Hf", 0.9507, 0.9195, 0.8209], ["Hf", 0.6132, 0.1618, 0.7035], ["O", 0.9606, 0.8398, 0.9627], ["Hf", 0.2496, 0.9507, 0.517], ["Hf", 0.9791, 0.3024, 0.5402], ["O", 0.7374, 0.186, 0.8505], ["O", 0.3173, 0.5202, 0.6852], ["N", 0.8943, 0.3499, 0.4832], ["O", 0.9088, 0.2907, 0.7793], ["Hf", 0.4136, 0.3701, 0.6649], ["O", 0.4894, 0.0772, 0.807], ["Hf", 0.0007, 0.4635, 0.9065], ["O", 0.0821, 0.5958, 0.4868], ["O", 0.6593, 0.2094, 0.7682], ["N", 0.1266, 0.0939, 0.965], ["Hf", 0.0089, 0.7027, 0.7539], ["N", 0.7505, 0.8951, 0.8466], ["Hf", 0.2001, 0.6604, 0.6637], ["O", 0.9465, 0.3523, 0.9639], ["O", 0.0888, 0.0946, 0.7214], ["O", 0.6961, 0.735, 0.9242], ["Hf", 0.0026, 0.8379, 0.6314], ["O", 0.0316, 0.6348, 0.6218], ["O", 0.7267, 0.4709, 0.7612], ["Hf", 0.5424, 0.7843, 0.888], ["Ga", 0.5586, 0.2748, 0.5151], ["O", 0.1589, 0.3193, 0.7837], ["O", 0.3498, 0.4716, 0.7773], ["Hf", 0.1674, 0.1948, 0.8351], ["O", 0.5561, 0.3952, 0.8247], ["O", 0.8206, 0.8563, 0.6186], ["N", 0.3291, 0.2407, 0.6166], ["O", 0.0026, 0.8223, 0.5628], ["O", 0.1041, 0.589, 0.8724], ["O", 0.2405, 0.2961, 0.6934], ["O", 0.2569, 0.9998, 0.5784], ["Hf", 0.7145, 0.5543, 0.8985], ["Hf", 0.4588, 0.5963, 0.5626], ["O", 0.595, 0.4394, 0.9204], ["Hf", 0.1924, 0.9413, 0.7354], ["O", 0.2316, 0.848, 0.8853], ["O", 0.5823, 0.2481, 0.6444], ["O", 0.8533, 0.5541, 0.942], ["O", 0.16, 0.2931, 0.5177], ["Ga", 0.5341, 0.98, 0.5469], ["Hf", 0.3554, 0.9487, 0.829], ["O", 0.4659, 0.4327, 0.5989], ["N", 0.3515, 0.5329, 0.8689], ["O", 0.3537, 0.7776, 0.6798], ["Hf", 0.259, 0.6743, 0.907], ["Hf", 0.2946, 0.3567, 0.56], ["N", 0.2665, 0.5391, 0.5679], ["O", 0.9024, 0.7318, 0.8108], ["O", 0.7935, 0.1304, 0.6846], ["Hf", 0.47, 0.584, 0.8127], ["O", 0.8399, 0.4493, 0.863], ["Hf", 0.4456, 0.368, 0.8936], ["N", 0.4005, 0.3512, 0.4978], ["Hf", 0.1731, 0.1654, 0.6541], ["Hf", 0.6834, 0.0375, 0.8092], ["O", 0.0393, 0.0689, 0.8544], ["Hf", 0.762, 0.3504, 0.8093], ["Hf", 0.2007, 0.4361, 0.734], ["O", 0.2411, 0.0607, 0.7926], ["O", 0.3607, 0.9471, 0.9712], ["Hf", 0.4657, 0.2602, 0.7915], ["N", 0.1045, 0.3432, 0.8735], ["O", 0.0785, 0.5167, 0.6905], ["O", 0.6791, 0.8851, 0.5486], ["O", 0.5589, 0.6629, 0.7558], ["N", 0.8749, 0.8966, 0.4797], ["N", 0.5144, 0.9718, 0.612], ["N", 0.788, 0.0315, 0.9343], ["Hf", 0.7238, 0.744, 0.7974], ["O", 0.6495, 0.3864, 0.5458], ["O", 0.4647, 0.2724, 0.724], ["Hf", 0.6647, 0.4319, 0.609], ["O", 0.4218, 0.7629, 0.8344], ["O", 0.5462, 0.1521, 0.5559], ["O", 0.3361, 0.2918, 0.8397], ["O", 0.6347, 0.1686, 0.4739], ["O", 0.2672, 0.0115, 0.6715], ["O", 0.6204, 0.7485, 0.6763], ["Hf", 0.1134, 0.6427, 0.5556], ["Hf", 0.6922, 0.5776, 0.7088], ["N", 0.0828, 0.8589, 0.7802], ["N", 0.6312, 0.6417, 0.8453], ["O", 0.3872, 0.283, 0.9497], ["O", 0.1972, 0.7736, 0.6094], ["N", 0.4287, 0.9731, 0.4988], ["O", 0.27, 0.0795, 0.8806], ["N", 0.5847, 0.1287, 0.9665], ["O", 0.8535, 0.0362, 0.7766], ["O", 0.639, 0.6159, 0.5931], ["O", 0.4826, 0.9587, 0.8849], ["O", 0.8071, 0.5151, 0.6561], ["Ga", 0.4747, 0.1439, 0.6108], ["O", 0.8228, 0.6949, 0.7348], ["Hf", 0.1149, 0.9812, 0.9084], ["Hf", 0.8585, 0.93, 0.5448], ["Hf", 0.1986, 0.4673, 0.8328], ["O", 0.1193, 0.5667, 0.7776], ["O", 0.0205, 0.0239, 0.6376], ["O", 0.5074, 0.6031, 0.5016], ["Hf", 0.3417, 0.8951, 0.6245], ["Hf", 0.5021, 0.8317, 0.7225], ["O", 0.8867, 0.1126, 0.5598], ["Hf", 0.9276, 0.1681, 0.7335], ["N", 0.4304, 0.7178, 0.9348], ["N", 0.1452, 0.6118, 0.9618], ["O", 0.2207, 0.7682, 0.5129]]}, "structure_after_r2scan": {"lattice_angstrom": [[10.9, 0.0, 0.0], [0.0, 10.9, 0.0], [0.0, 0.0, 30.173]], "sites_fractional": [["Ga", 0.9954, 0.9841, 0.4496], ["Ga", 0.2591, 0.2748, 0.4618], ["Ga", 0.9777, 0.4752, 0.4545], ["Ga", 0.1937, 0.6953, 0.4564], ["Ga", 0.5135, 0.0353, 0.4514], ["Ga", 0.7668, 0.2601, 0.4491], ["Ga", 0.4714, 0.4822, 0.4601], ["Ga", 0.7814, 0.7928, 0.4433], ["P", 0.1249, 0.3739, 0.4093], ["P", 0.3653, 0.1362, 0.4091], ["P", 0.1241, 0.8587, 0.4073], ["P", 0.3581, 0.6135, 0.4121], ["P", 0.6216, 0.3843, 0.4103], ["P", 0.8794, 0.122, 0.4055], ["P", 0.6183, 0.8837, 0.4076], ["P", 0.8696, 0.6217, 0.4088], ["Ga", 0.0028, 0.2488, 0.3619], ["Ga", 0.2497, 0.9977, 0.3634], ["Ga", 0.9969, 0.7442, 0.3609], ["Ga", 0.246, 0.4959, 0.3615], ["Ga", 0.4995, 0.2544, 0.3634], ["Ga", 0.7505, 0.0011, 0.3607], ["Ga", 0.4929, 0.7462, 0.3646], ["Ga", 0.7445, 0.5014, 0.362], ["P", 0.125, 0.125, 0.3161], ["P", 0.375, 0.375, 0.3161], ["P", 0.125, 0.625, 0.3161], ["P", 0.375, 0.875, 0.3161], ["P", 0.625, 0.125, 0.3161], ["P", 0.875, 0.375, 0.3161], ["P", 0.625, 0.625, 0.3161], ["P", 0.875, 0.875, 0.3161], ["Ga", 0.0, 0.0, 0.2709], ["Ga", 0.25, 0.25, 0.2709], ["Ga", 0.0, 0.5, 0.2709], ["Ga", 0.25, 0.75, 0.2709], ["Ga", 0.5, 0.0, 0.2709], ["Ga", 0.75, 0.25, 0.2709], ["Ga", 0.5, 0.5, 0.2709], ["Ga", 0.75, 0.75, 0.2709], ["P", 0.125, 0.375, 0.2258], ["P", 0.375, 0.125, 0.2258], ["P", 0.125, 0.875, 0.2258], ["P", 0.375, 0.625, 0.2258], ["P", 0.625, 0.375, 0.2258], ["P", 0.875, 0.125, 0.2258], ["P", 0.625, 0.875, 0.2258], ["P", 0.875, 0.625, 0.2258], ["Ga", 0.0, 0.25, 0.1806], ["Ga", 0.25, 0.0, 0.1806], ["Ga", 0.0, 0.75, 0.1806], ["Ga", 0.25, 0.5, 0.1806], ["Ga", 0.5, 0.25, 0.1806], ["Ga", 0.75, 0.0, 0.1806], ["Ga", 0.5, 0.75, 0.1806], ["Ga", 0.75, 0.5, 0.1806], ["P", 0.125, 0.125, 0.1355], ["P", 0.375, 0.375, 0.1355], ["P", 0.125, 0.625, 0.1355], ["P", 0.375, 0.875, 0.1355], ["P", 0.625, 0.125, 0.1355], ["P", 0.875, 0.375, 0.1355], ["P", 0.625, 0.625, 0.1355], ["P", 0.875, 0.875, 0.1355], ["Ga", 0.9948, 0.9993, 0.089], ["Ga", 0.2501, 0.2534, 0.0925], ["Ga", 0.0044, 0.4956, 0.0903], ["Ga", 0.2532, 0.7484, 0.0927], ["Ga", 0.502, 0.9973, 0.0882], ["Ga", 0.7523, 0.2491, 0.0874], ["Ga", 0.5087, 0.5003, 0.0873], ["Ga", 0.7476, 0.7491, 0.0855], ["P", 0.1257, 0.3629, 0.0434], ["P", 0.3754, 0.1352, 0.0485], ["P", 0.1294, 0.8703, 0.0488], ["P", 0.3796, 0.6331, 0.0444], ["P", 0.641, 0.3817, 0.0363], ["P", 0.8721, 0.121, 0.0403], ["P", 0.6156, 0.8721, 0.0359], ["P", 0.8938, 0.6239, 0.0418], ["Ga", 0.0262, 0.2113, 0.9922], ["Ga", 0.2328, 0.0179, 0.008], ["Ga", 0.0419, 0.7332, 0.9965], ["Ga", 0.2237, 0.5274, 0.01], ["Ga", 0.5034, 0.2474, 0.999], ["Ga", 0.7152, 0.0304, 0.993], ["Ga", 0.4453, 0.786, 0.9899], ["Ga", 0.8327, 0.4604, 0.9954], ["O", 0.6264, 0.8749, 0.7696], ["Hf", 0.6296, 0.7882, 0.613], ["Hf", 0.8888, 0.1531, 0.6269], ["O", 0.0019, 0.4587, 0.5664], ["Hf", 0.9613, 0.4427, 0.6367], ["Hf", 0.8254, 0.8486, 0.9167], ["O", 0.0573, 0.2395, 0.6041], ["N", 0.0815, 0.7739, 0.6947], ["O", 0.971, 0.2624, 0.6777], ["Ga", 0.6724, 0.1349, 0.9091], ["Hf", 0.4029, 0.0809, 0.9287], ["O", 0.443, 0.7488, 0.5904], ["O", 0.3491, 0.8637, 0.7635], ["O", 0.112, 0.0403, 0.4895], ["O", 0.5108, 0.186, 0.8853], ["O", 0.5678, 0.4563, 0.6728], ["O", 0.5254, 0.9936, 0.7033], ["O", 0.8287, 0.3195, 0.6039], ["O", 0.9771, 0.8405, 0.88], ["Hf", 0.9445, 0.9058, 0.82], ["Hf", 0.6037, 0.1487, 0.7038], ["O", 0.9809, 0.851, 0.9585], ["Hf", 0.2445, 0.9424, 0.5161], ["Hf", 0.9762, 0.2898, 0.5397], ["O", 0.728, 0.1719, 0.8508], ["O", 0.309, 0.5068, 0.6854], ["N", 0.8916, 0.3429, 0.4831], ["O", 0.8968, 0.2782, 0.7784], ["Hf", 0.4047, 0.357, 0.6655], ["O", 0.4793, 0.063, 0.8072], ["Hf", 0.9831, 0.4424, 0.9032], ["O", 0.0775, 0.5892, 0.4869], ["O", 0.6477, 0.1961, 0.7688], ["N", 0.1282, 0.0907, 0.9645], ["Hf", 0.9993, 0.6866, 0.7535], ["N", 0.7378, 0.879, 0.8486], ["Hf", 0.1933, 0.6479, 0.6634], ["O", 0.9425, 0.3455, 0.9639], ["O", 0.0793, 0.0788, 0.7221], ["O", 0.6894, 0.7238, 0.9255], ["Hf", 0.9949, 0.8254, 0.6318], ["O", 0.0246, 0.6227, 0.6217], ["O", 0.715, 0.4588, 0.7609], ["Hf", 0.5386, 0.7761, 0.8876], ["Ga", 0.5533, 0.2664, 0.515], ["O", 0.1516, 0.3028, 0.7834], ["O", 0.3388, 0.4611, 0.7776], ["Hf", 0.1588, 0.1775, 0.8356], ["O", 0.5456, 0.3808, 0.8246], ["O", 0.8125, 0.8427, 0.6196], ["N", 0.3206, 0.2283, 0.6171], ["O", 0.9941, 0.8097, 0.5628], ["O", 0.0966, 0.5684, 0.8759], ["O", 0.2316, 0.283, 0.6938], ["O", 0.252, 0.9872, 0.5776], ["Hf", 0.7045, 0.5433, 0.8998], ["Hf", 0.4526, 0.5864, 0.5632], ["O", 0.5869, 0.4276, 0.9216], ["Hf", 0.1855, 0.9262, 0.735], ["O", 0.221, 0.8373, 0.8868], ["O", 0.573, 0.2346, 0.6448], ["O", 0.8487, 0.5468, 0.9411], ["O", 0.1564, 0.2867, 0.5177], ["Ga", 0.5286, 0.9691, 0.5465], ["Hf", 0.3457, 0.9351, 0.8301], ["O", 0.4581, 0.4196, 0.5983], ["N", 0.3438, 0.5194, 0.8692], ["O", 0.344, 0.7668, 0.6805], ["Hf", 0.2542, 0.6644, 0.9081], ["Hf", 0.2915, 0.3481, 0.5606], ["N", 0.2601, 0.5292, 0.5691], ["O", 0.8932, 0.7192, 0.8097], ["O", 0.7842, 0.1189, 0.6852], ["Hf", 0.4612, 0.5696, 0.8136], ["O", 0.8245, 0.4347, 0.8626], ["Hf", 0.4387, 0.3562, 0.8939], ["N", 0.3966, 0.3452, 0.4978], ["Hf", 0.1633, 0.1538, 0.6545], ["Hf", 0.674, 0.0229, 0.8101], ["O", 0.0311, 0.0509, 0.8556], ["Hf", 0.7494, 0.3357, 0.8085], ["Hf", 0.1908, 0.4225, 0.7347], ["O", 0.2317, 0.0441, 0.7927], ["O", 0.3596, 0.94, 0.9725], ["Hf", 0.4542, 0.2449, 0.792], ["N", 0.0903, 0.3248, 0.8715], ["O", 0.0691, 0.5041, 0.6907], ["O", 0.6743, 0.8747, 0.5486], ["O", 0.5507, 0.6509, 0.7565], ["N", 0.8702, 0.8937, 0.4798], ["N", 0.5074, 0.9605, 0.6114], ["N", 0.7823, 0.0173, 0.9338], ["Hf", 0.7146, 0.729, 0.7972], ["O", 0.644, 0.3777, 0.5457], ["O", 0.4556, 0.2592, 0.7243], ["Hf", 0.6575, 0.4203, 0.6091], ["O", 0.4138, 0.75, 0.8359], ["O", 0.5372, 0.1425, 0.5553], ["O", 0.3252, 0.2802, 0.84], ["O", 0.6301, 0.1633, 0.4733], ["O", 0.2578, 0.9994, 0.6711], ["O", 0.6101, 0.7363, 0.6764], ["Hf", 0.1063, 0.6323, 0.5556], ["Hf", 0.6821, 0.5659, 0.7083], ["N", 0.0746, 0.843, 0.7796], ["N", 0.6233, 0.6277, 0.8458], ["O", 0.3788, 0.2744, 0.9499], ["O", 0.1893, 0.7628, 0.6095], ["N", 0.4234, 0.9652, 0.4981], ["O", 0.263, 0.0674, 0.881], ["N", 0.5829, 0.1241, 0.9659], ["O", 0.8437, 0.0235, 0.7774], ["O", 0.6318, 0.6046, 0.5933], ["O", 0.4735, 0.9481, 0.8858], ["O", 0.7988, 0.5038, 0.6562], ["Ga", 0.4665, 0.1321, 0.6103], ["O", 0.8141, 0.6805, 0.7339], ["Hf", 0.0982, 0.9618, 0.9114], ["Hf", 0.8531, 0.921, 0.5447], ["Hf", 0.1901, 0.4512, 0.8336], ["O", 0.1074, 0.5507, 0.7787], ["O", 0.0104, 0.0122, 0.6374], ["O", 0.5012, 0.5977, 0.5023], ["Hf", 0.3339, 0.8838, 0.6245], ["Hf", 0.4934, 0.8191, 0.7234], ["O", 0.8811, 0.1028, 0.5595], ["Hf", 0.919, 0.1535, 0.7334], ["N", 0.4272, 0.7081, 0.9346], ["N", 0.1553, 0.6243, 0.9659], ["O", 0.2169, 0.7595, 0.5138]]}, "definitions": "The barrier for holes is the channel's valence edge less the insulator's, and that for electrons is the insulator's conduction edge less the channel's. By our own rule, the glass's valence edge passes over one filled level for every 20 anions, which in oxides usually puts it 0.2 to 0.7 eV under the highest, and with nitrogen can put it further. Its conduction edge passes over up to as many empty levels that are spread over fewer than ten atoms.", "run_times": ["r²SCAN and HSE06 on the channel's crystal in our DFT code (8 atoms): 15 s on 16 vCPUs (AMD EPYC).", "melt, quench and vibrations of the glass with PET-MAD, 6 runs (108 atoms): 1,229 to 2,431 s each on 4 vCPUs (AMD EPYC, Intel Xeon).", "r²SCAN relaxation of the glass in our DFT code, 6 runs (108 atoms): 190 to 1,023 s each on 16 vCPUs (AMD EPYC, Intel Xeon).", "levels of the glass in our DFT code, once with HSE06 and twice with dielectric-dependent PBE0, 6 runs (108 atoms): 527 to 1,532 s each on 16 vCPUs (AMD EPYC, Intel Xeon).", "melt and quench of the insulator on the channel with PET-MAD, 10 runs (218 atoms): 523 to 1,389 s each on 16 vCPUs (AMD EPYC, Intel Xeon).", "r²SCAN relaxation of the stack in our DFT code, 10 runs (218 atoms): 159 to 808 s each on 16 vCPUs (Intel Xeon)."]}